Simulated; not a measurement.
{"series": "C between the atoms in BP, at each charge, as a scatterer of heat", "what_changes": "the charge", "about": "These values are gathered from the members' own records, and the series may have further members that aren't given here. A pair of members is compared in the methods that have both. The methods disagree on it if two put it in opposite orders, each by more than any stated margin, and it's otherwise too close to tell if one is within that margin. Signs are counted likewise. A percentage is null where the mean size is within the margin. Agreement between methods doesn't show that they're right.", "quantities": [{"quantity": "the thermal resistivity that 1e20 defects per cm³ add at 300 K, in m K/kW", "methods_and_checks": ["Each value is from VASP's force constants in that method, our T-matrix for one defect, and phono3py's Boltzmann equation, with our own sum over the three lowest branches. HSE06 and PBEsol take part of their force constants from r²SCAN, so the three aren't independent. Scattering by free carriers is left out, and for dopants that give them the measured added resistivity is typically four times r²SCAN's. For other impurities r²SCAN's is typically off by a factor of 1.6, either way. Both missed our pass mark of 1.5. Defects nearly always lower the conductivity, so the tally of signs says little here."], "members": [{"member": "a charge of +1", "r²SCAN": 3.34, "HSE06": 3.43, "PBEsol": 3.93}, {"member": "a charge of 0", "note": "It's rough in PBEsol, for a reason that its own record gives.", "r²SCAN": 5.32, "HSE06": 5.57, "PBEsol": 6.47}], "agreement": {"all methods": {"on_each_member's_sign": {"agree": 2, "disagree": 0}, "on_each_pair's_order": {"agree": 1, "disagree": 0}}, "HSE06 against r²SCAN": {"on_each_member's_sign": {"agree": 2, "disagree": 0}, "on_each_pair's_order": {"agree": 1, "disagree": 0}, "mean_difference": 0.17, "mean_absolute_difference_as_percent_of_the_mean_size": 3.9, "mean_absolute_difference_in_changes_between_members_as_percent_of_their_mean_size": 8.1}, "PBEsol against r²SCAN": {"on_each_member's_sign": {"agree": 2, "disagree": 0}, "on_each_pair's_order": {"agree": 1, "disagree": 0}, "mean_difference": 0.87, "mean_absolute_difference_as_percent_of_the_mean_size": 20.1, "mean_absolute_difference_in_changes_between_members_as_percent_of_their_mean_size": 28.3}}}, {"quantity": "the fall in the conductivity, as a mean over directions, at 300 K with 1e20 defects per cm³, in per cent", "methods_and_checks": ["Each value is from VASP's force constants in that method, our T-matrix for one defect, and phono3py's Boltzmann equation, with our own sum over the three lowest branches. HSE06 and PBEsol take part of their force constants from r²SCAN, so the three aren't independent. Scattering by free carriers is left out, and for dopants that give them the measured added resistivity is typically four times r²SCAN's. For other impurities r²SCAN's is typically off by a factor of 1.6, either way. Both missed our pass mark of 1.5. Defects nearly always lower the conductivity, so the tally of signs says little here."], "members": [{"member": "a charge of +1", "r²SCAN": 60.1, "HSE06": 63.7, "PBEsol": 65.1}, {"member": "a charge of 0", "note": "It's rough in PBEsol, for a reason that its own record gives.", "r²SCAN": 70.6, "HSE06": 74.1, "PBEsol": 75.5}], "agreement": {"margin": 1.0, "all methods": {"on_each_member's_sign": {"agree": 2, "disagree": 0}, "on_each_pair's_order": {"agree": 1, "disagree": 0}}, "HSE06 against r²SCAN": {"on_each_member's_sign": {"agree": 2, "disagree": 0}, "on_each_pair's_order": {"agree": 1, "disagree": 0}, "mean_difference": 3.55, "mean_absolute_difference_as_percent_of_the_mean_size": 5.4, "mean_absolute_difference_in_changes_between_members_as_percent_of_their_mean_size": 1.0}, "PBEsol against r²SCAN": {"on_each_member's_sign": {"agree": 2, "disagree": 0}, "on_each_pair's_order": {"agree": 1, "disagree": 0}, "mean_difference": 4.95, "mean_absolute_difference_as_percent_of_the_mean_size": 7.6, "mean_absolute_difference_in_changes_between_members_as_percent_of_their_mean_size": 1.0}}}]}